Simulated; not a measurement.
{"material": "amorphous Al₈₅Ge₁₀La₅ oxide", "family": "optical oxide films and glasses", "design": {"base": "Al", "second": "La", "second_percent": 5, "third": "Ge", "third_percent": 10, "fourth": null, "fourth_percent": 0}, "nominal_atomic_percent": {"Al": 33.33, "Ge": 3.92, "La": 1.96, "O": 60.78}, "method": "One cell of this glass, which learned potentials quenched from the melt and DFT then relaxed. One cell's values scatter about the glass's. Springs kept the hot anions from pairing. So fast a quench leaves more disorder than a real glass has, and the composition may really crystallise or unmix. VASP then calculated the cells in r²SCAN+rVV10 at one k-point, without spin. A cell counts as relaxed if no force is over 0.15 eV/Å. A learned potential proposes how the ions follow a strain or a field, and directions in which it slides are pinned. That can leave one cell's modulus a fifth too high. The moduli are Voigt's averages, an upper bound. Neighbours are counted within 1.32 times the cation's usual distance to its three nearest anions, and their means are over the cations. The mean bond length averages each kind of bond's median. The formation energy is from the elements' crystals and molecules, whose runs had their own cutoff and k-meshes, with no correction. ε∞ and the Born charges are plain r²SCAN's. The spectrum is VASP's r²SCAN+U, with a U of 3 eV on La's 4f shell, in Dudarev's form. It is of independent electrons on a 2×2×2 mesh, with the empty bands raised by HSE06's shift from r²SCAN+U's levels. Tauc's line is fitted where α is 30,000 to 200,000 per cm, and no gap is given where it ends well below the cells' lowest transitions. The index is at 633 nm, from ε∞ in a finite field, with that spectrum's dispersion.", "check_against_measurements": {"summary": "Against measurements on dense films and bulk glasses of oxides and oxynitrides, this method's mean error, and its root-mean-square error in a change, were: density 1% low and 5% (45 cases); Young's modulus 18% low and 21% (29 cases); index 1% high and 3% (34 cases); dielectric constant κ 3% low and 37% (76 cases); Tauc gap 13% low and 23% (31 cases, and 1 with no value). Over amorphous materials of all sorts, they were 1% high and 2% for 50 bond lengths, and 1% high and 13% for 53 coordination numbers. No formation energy or thermal conductivity was compared. Those cases had no U on La, so the Tauc gap and the index with it haven't been compared with measurements.", "properties": {"density": {"bar": "met", "least_change_taken_as_resolved": "12%"}, "Young's modulus": {"bar": "missed, with an error in a change of 21% (23% among films), against a bar of 11% and 64% for predicting no change", "least_change_taken_as_resolved": "26%"}, "refractive index": {"bar": "missed, with an error in a change of 4.1% among films, against a bar of 3.5% and 19% for predicting no change", "least_change_taken_as_resolved": "7%"}, "dielectric constant κ": {"bar": "missed, with an error in a change of 37% (45% among films), against a bar of 15% and 90% for predicting no change", "least_change_taken_as_resolved": "57%"}, "Tauc gap": {"bar": "missed, with an error in a change of 23%, against a bar of 9% and 39% for predicting no change", "least_change_taken_as_resolved": "26%"}, "mean bond length": {"bar": "missed, with an error in a change of 2.7% among films, against a bar of 2% and 22% for predicting no change", "least_change_taken_as_resolved": "4%"}, "mean coordination number": {"bar": "missed, with an error in a change of 13% (15% among films), against a bar of 10% and 69% for predicting no change", "least_change_taken_as_resolved": "17%"}}}, "atoms_in_the_cell": {"Al": 34, "Ge": 4, "La": 2, "O": 62}, "density_g_per_cm3": 3.647, "youngs_modulus_gpa": 144.782, "mean_coordination": 4.775, "mean_bond_length_angstrom": 1.856, "formation_energy_ev_per_atom": -3.089, "static_dielectric_constant": 9.844, "refractive_index": 1.723, "tauc_gap_ev": 5.382, "bulk_modulus_gpa": 113.965, "shear_modulus_gpa": 56.193, "electronic_dielectric_constant": 2.919, "hse06_gap_between_levels_at_gamma_ev": 5.219, "failures": [], "structure_from_the_learned_potential": {"cubic_cell_side_angstrom": 10.411, "positions_angstrom": {"Al": [[2.23, 8.627, 4.721], [6.409, 1.143, 0.35], [8.952, 4.325, 7.645], [7.165, 4.167, 0.047], [4.749, 4.463, 4.389], [6.014, 6.905, 1.466], [4.937, 9.666, 5.803], [5.425, 5.795, 7.393], [1.242, 9.318, 9.866], [3.583, 3.275, 7.177], [1.27, 4.981, 8.264], [1.773, 1.176, 2.183], [4.627, 2.961, 1.548], [9.564, 6.11, 5.014], [6.658, 7.774, 3.897], [0.986, 6.243, 0.641], [0.058, 10.204, 4.204], [8.894, 1.44, 8.561], [2.928, 6.024, 5.786], [2.092, 8.879, 2.022], [3.096, 8.183, 7.914], [10.404, 9.153, 7.182], [8.739, 5.726, 1.984], [7.63, 0.094, 2.891], [6.242, 2.665, 8.192], [3.735, 5.999, 9.907], [4.559, 0.141, 3.245], [4.578, 9.007, 0.434], [9.847, 2.967, 0.911], [9.697, 0.219, 1.005], [3.587, 6.287, 2.631], [7.553, 7.709, 6.496], [1.342, 5.295, 3.645], [0.991, 1.739, 7.904]], "Ge": [[3.824, 0.372, 8.759], [2.241, 2.314, 4.869], [6.47, 2.08, 5.102], [2.256, 3.525, 0.067]], "La": [[9.375, 3.014, 4.43], [8.245, 7.648, 9.657]], "O": [[8.819, 8.452, 7.409], [9.789, 5.333, 3.363], [7.644, 3.873, 8.788], [0.54, 9.063, 5.485], [2.067, 0.626, 8.913], [3.738, 9.604, 1.87], [5.974, 2.904, 0.268], [1.512, 9.917, 3.326], [7.849, 0.593, 1.219], [5.375, 1.385, 2.139], [9.699, 1.687, 10.149], [6.978, 6.547, 7.656], [7.193, 1.283, 9.056], [8.208, 7.239, 4.928], [10.05, 5.498, 8.288], [7.15, 2.26, 6.691], [1.983, 5.925, 9.577], [1.853, 3.254, 8.767], [10.128, 0.403, 7.724], [7.789, 1.304, 4.166], [1.948, 5.563, 1.978], [3.861, 3.186, 5.361], [6.222, 8.386, 0.448], [4.806, 5.738, 5.768], [9.762, 9.378, 10.12], [4.592, 4.377, 2.569], [2.43, 7.628, 3.249], [5.284, 0.825, 5.027], [1.233, 10.393, 0.971], [2.194, 2.056, 6.633], [4.986, 0.244, 10.112], [0.458, 1.347, 4.892], [0.904, 6.231, 5.145], [8.446, 3.991, 1.324], [0.655, 4.117, 0.462], [4.172, 6.923, 0.927], [3.813, 4.309, 0.021], [2.501, 4.847, 7.023], [2.852, 7.715, 6.194], [4.173, 9.641, 7.397], [9.654, 6.402, 0.685], [2.993, 1.506, 3.483], [3.285, 8.971, 9.589], [6.308, 9.438, 3.232], [5.141, 4.109, 7.832], [6.202, 8.474, 5.676], [4.502, 1.873, 8.06], [3.097, 5.409, 4.162], [4.228, 6.752, 8.38], [7.57, 6.942, 2.438], [1.246, 3.608, 4.194], [5.251, 6.903, 3.159], [1.284, 8.51, 8.209], [1.442, 7.953, 0.692], [6.658, 5.774, 0.263], [9.837, 2.77, 7.686], [3.754, 9.511, 4.561], [8.921, 4.761, 5.941], [0.076, 1.919, 2.172], [9.315, 9.922, 2.9], [2.862, 2.265, 1.113], [6.379, 3.662, 4.424]]}}, "structure_relaxed_by_dft": {"cubic_cell_side_angstrom": 10.41, "positions_angstrom": {"Al": [[2.23, 8.629, 4.723], [6.409, 1.142, 0.347], [8.949, 4.335, 7.65], [7.155, 4.17, 0.046], [4.753, 4.479, 4.386], [6.003, 6.896, 1.469], [4.932, 9.665, 5.801], [5.426, 5.795, 7.391], [1.25, 9.318, 9.863], [3.592, 3.275, 7.172], [1.274, 4.979, 8.265], [1.776, 1.169, 2.184], [4.628, 2.965, 1.538], [9.569, 6.114, 5.022], [6.659, 7.769, 3.895], [0.985, 6.234, 0.64], [0.056, 10.198, 4.198], [8.895, 1.442, 8.555], [2.915, 6.023, 5.787], [2.088, 8.874, 2.017], [3.1, 8.18, 7.914], [10.405, 9.157, 7.185], [8.746, 5.718, 1.995], [7.631, 0.092, 2.884], [6.237, 2.664, 8.194], [3.754, 5.988, 9.913], [4.555, 0.148, 3.244], [4.575, 9.008, 0.434], [9.838, 2.966, 0.912], [9.707, 0.227, 1.002], [3.58, 6.286, 2.634], [7.552, 7.711, 6.494], [1.343, 5.288, 3.645], [0.991, 1.748, 7.908]], "Ge": [[3.814, 0.376, 8.764], [2.254, 2.307, 4.87], [6.456, 2.089, 5.091], [2.252, 3.529, 0.077]], "La": [[9.382, 3.007, 4.457], [8.237, 7.655, 9.669]], "O": [[8.817, 8.461, 7.406], [9.797, 5.332, 3.371], [7.648, 3.872, 8.79], [0.545, 9.065, 5.486], [2.05, 0.627, 8.918], [3.735, 9.605, 1.87], [5.973, 2.898, 0.256], [1.509, 9.918, 3.318], [7.855, 0.603, 1.216], [5.376, 1.385, 2.131], [9.703, 1.693, 10.139], [6.98, 6.546, 7.653], [7.195, 1.284, 9.049], [8.213, 7.246, 4.923], [10.054, 5.505, 8.293], [7.131, 2.258, 6.684], [1.999, 5.902, 9.587], [1.837, 3.252, 8.776], [10.13, 0.412, 7.712], [7.786, 1.314, 4.153], [1.948, 5.559, 1.979], [3.872, 3.187, 5.355], [6.218, 8.383, 0.452], [4.801, 5.74, 5.77], [9.762, 9.382, 10.111], [4.59, 4.378, 2.568], [2.421, 7.627, 3.253], [5.281, 0.82, 5.011], [1.24, 10.385, 0.969], [2.202, 2.061, 6.64], [4.995, 0.238, 10.107], [0.477, 1.342, 4.888], [0.912, 6.218, 5.158], [8.438, 4.001, 1.321], [0.646, 4.123, 0.48], [4.163, 6.928, 0.934], [3.824, 4.294, 0.027], [2.509, 4.84, 7.028], [2.854, 7.717, 6.195], [4.171, 9.642, 7.396], [9.651, 6.401, 0.691], [3.002, 1.49, 3.479], [3.282, 8.977, 9.589], [6.313, 9.431, 3.23], [5.146, 4.11, 7.83], [6.199, 8.472, 5.676], [4.494, 1.88, 8.069], [3.095, 5.408, 4.163], [4.234, 6.753, 8.386], [7.563, 6.918, 2.436], [1.253, 3.6, 4.181], [5.245, 6.9, 3.163], [1.289, 8.511, 8.204], [1.44, 7.945, 0.688], [6.608, 5.766, 0.248], [9.833, 2.777, 7.673], [3.749, 9.513, 4.561], [8.912, 4.77, 5.947], [0.068, 1.901, 2.162], [9.313, 9.91, 2.894], [2.862, 2.259, 1.118], [6.382, 3.677, 4.413]]}}, "run_times": ["melt and quench on the learned potential PET-MAD-S 1.6 (with VASP's single points, to correct its pressure), 6 runs (102 atoms): 8,475 to 8,692 s each on 4 vCPUs (AMD EPYC).", "r²SCAN+rVV10 relaxation in VASP, 6 runs (102 atoms): 440 to 662 s each on 16 vCPUs (AMD EPYC).", "r²SCAN response to a field in VASP, 4 runs (102 atoms): 1,467 to 1,850 s each on 16 vCPUs (AMD EPYC).", "r²SCAN+rVV10 force constants in VASP, 4 runs (102 atoms): 734 to 1,517 s each on 16 vCPUs (AMD EPYC).", "r²SCAN+rVV10 elastic constants in VASP, 6 runs (102 atoms): 954 to 2,799 s each on 16 vCPUs (AMD EPYC).", "HSE06 levels in VASP, 4 runs (102 atoms): 139 to 332 s each on 16 vCPUs (AMD EPYC, Intel Xeon).", "r²SCAN+U levels in VASP, 4 runs (102 atoms): 134 to 223 s each on 4 vCPUs (AMD EPYC).", "r²SCAN+U optical spectrum in VASP, 4 runs (102 atoms): 396 to 501 s each on 16 vCPUs (AMD EPYC)."]}